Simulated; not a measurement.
{"formula": "La2Ge", "space_group": "P-62m", "property": "electric field gradients and quadrupole couplings", "method": {"name": "r²SCAN", "program": "dft", "known_error": "In our tests on 74 crystals, none a known magnet or with a U, 83 quadrupole couplings lay typically 10% from the measured ones, but small ones can be far off, and in four salts with nearly degenerate d orbitals Fe's Mössbauer splittings were mostly 1.6 to 3 times too large."}, "notes": ["The gradients are for atoms at rest. Vzz is the tensor's principal value of largest size. A coupling is the size of eQVzz/h, for the isotope's tabulated quadrupole moment Q (Stone, IAEA, INDC(NDS)-0833, 2021). A site's number counts its element's sites in the structure's order.", "The gradients are those of the magnetic state, whose order, uneven filling of the orbitals or slight distortion can give a site a gradient or an asymmetry that the structure's symmetry forbids. Where it makes a site's atoms differ, the largest is given. An NQR line leaves out the hyperfine field of that order, which would split it.", "The remaining notes are on the crystal's structure and ground state.", "r²SCAN can give a metal moments that are too large, or that the real one lacks, and can choose the wrong order."], "caution": "Some of these results are doubtful; see the notes after them.", "values": {"sites": {"La1": {"Vzz_1e21_V_per_m2": 9.02, "asymmetry": 0.33, "Vzz_axis": "at right angles to c (towards a neighbouring Ge)", "isotope": "139La", "quadrupole_coupling_size_MHz": 44.9, "highest_NQR_line_MHz": 9.52}, "La2": {"Vzz_1e21_V_per_m2": 3.72, "asymmetry": 0.95, "Vzz_axis": "along c", "isotope": "139La", "quadrupole_coupling_size_MHz": 18.5, "highest_NQR_line_MHz": 3.58}, "Ge1": {"Vzz_1e21_V_per_m2": -5.07, "asymmetry": 0.0, "isotope": "73Ge", "quadrupole_coupling_size_MHz": 24.0, "highest_NQR_line_MHz": 4.0}, "Ge2": {"Vzz_1e21_V_per_m2": 3.73, "asymmetry": 0.0, "isotope": "73Ge", "quadrupole_coupling_size_MHz": 17.7, "highest_NQR_line_MHz": 2.95}}}, "structure": {"cell": {"a": 8.391, "c": 4.546}, "sites": [["La", "3f", 0.41, 0, 0], ["La", "3g", 0.741, 0, 0.5], ["Ge", "1a", 0, 0, 0], ["Ge", "2d", "1/3", "2/3", 0.5]], "relaxed_in": "r²SCAN", "starting_structure": "a calculated one from the Open Quantum Materials Database"}, "ground_state": {"method": "r²SCAN", "program": "dft", "energy_above_hull_meV_per_atom": 24, "magnetic_order": "ferromagnetic"}, "notes_on_the_results": {"notes": ["At Ge1 and Ge2, a coarser mesh of k-points may change the gradient by up to a quarter, or by 0.04 × 10²¹ V/m² where it is small.", "Where the asymmetry is near 1, Vzz's sign and axis say little."]}, "run_times": {"this_property": ["r²SCAN single point with electric field gradients, 2 runs (9 atoms, spin-polarised): 1.7 min (896 k-points) and 2.6 min (1,800 k-points) on 16 vCPUs (AMD EPYC)."]}}